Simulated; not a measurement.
{"formula": "FeZn13", "space_group": "C2/m", "property": "surface energy and work function", "of": {"face": "(0 0 1)", "terminations": ["Zn, with 2 Zn at 0.99 Å beneath it as cut", "Zn, with Zn at 0.55 Å beneath it as cut"]}, "method": {"name": "r²SCAN on a slab", "program": "dft", "known_error": "In our r²SCAN tests on four faces of Fe and Ni, work functions were 0.25 to 1.0 eV too low, and Fe's mean surface energy matched measurement; other magnets' are untested."}, "notes": ["The slab was started in the crystal's magnetic order, and no other was tried at the face.", "The surface stress is rough: in our test on one face of a metal, it went from 0.8 to 1.9 N/m with the mesh and the thickness.", "The moments are sizes, for each element's outermost atoms, however deep those lie. Each is within a sphere whose radius is about 0.4 of its atom's shortest bond, so a change in that bond at the face changes the value by that alone.", "The cut isn't flat, but goes round some atoms.", "The cut breaks 54.9 Zn–Zn (2.52 to 3.17 Å) and 2.5 Fe–Zn (2.51 Å) bonds per nm², for the two new faces together.", "The slab's two sides differ, so its energy and stress are their means, and any pair of numbers is in the order of the terminations.", "The slab is bare and stoichiometric. A learned potential (PET-OMat) chose its cut and starting positions, from which r²SCAN relaxed it, with its middle held. A reconstruction may have been missed, and no other thickness was tried.", "The remaining notes are on the crystal's structure and ground state.", "r²SCAN can give a metal moments that are too large, or that the real one lacks, and can choose the wrong order."], "caution": "The crystal's structure or ground state is in some doubt; see the notes after the results.", "values": {"mean_surface_energy_J_per_m2": 1.15, "work_function_eV": [4.2, 4.09], "mean_tensile_surface_stress_averaged_over_directions_N_per_m": 1.6, "outer_atoms_move_out_from_slab_middle_A": [{"Zn": -0.08}, {"Zn": -0.46}], "moment_within_spheres_of_topmost_atoms_μB": [{"Fe": 2.46}, {"Fe": 2.31}], "their_moment_within_spheres_in_the_crystal_μB": [{"Fe": 1.97}, {"Fe": 1.97}]}, "structure": {"cell": {"a": 10.487, "b": 7.648, "c": 5.013, "beta": 100.86}, "sites": [["Fe", "2a", 0, 0, 0], ["Zn", "2c", 0, 0, 0.5], ["Zn", "4i", 0.2289, 0, 0.8845], ["Zn", "4i", 0.3841, 0, 0.5555], ["Zn", "8j", 0.0754, 0.2854, 0.8059], ["Zn", "8j", 0.1753, 0.184, 0.2992]], "relaxed_in": "r²SCAN", "starting_structure": "a measured one from the Crystallography Open Database", "slab": {"atoms": 42, "thickness_A": 14.8, "surface_cell": {"a": 6.49, "b": 6.49, "gamma": 107.8}}}, "ground_state": {"method": "r²SCAN", "program": "dft", "energy_above_hull_meV_per_atom": 0, "magnetic_order": "ferromagnetic"}, "notes_on_the_results": {"notes": ["Another cut of this face gives 1.05 J/m², as the mean of its two sides.", "Another cut of this face gives 1.13 J/m².", "The remaining notes are on the crystal's structure and ground state.", "Learned potentials relaxed some other structures of this formula and put them higher, and DFT didn't calculate them, so one may still be lower."]}, "run_times": {"this_property": ["The learned potential PET-OMat, first guess at the structure, which DFT may not use (14 atoms): 7 s on 4 vCPUs (AMD EPYC).", "The learned potential PET-OMat, screening and relaxations of candidate slabs, 3 runs (at most 96 atoms): from 74 s (1 face) to 8.6 min (15 faces) on 16 vCPUs, summing to 12 min.", "r²SCAN relaxation in a fixed cell, 5 runs (spin-polarised, cell with vacuum): from 78 s (28 atoms, 40 k-points, 6 steps) to 13 min (84 atoms, 18 k-points, 6 steps) on 16 vCPUs (AMD EPYC), summing to 26 min.", "r²SCAN single point, 9 runs (spin-polarised): from 65 s (14 atoms, 1,134 k-points) to 14 min (84 atoms, 45 k-points, cell with vacuum) on 16 vCPUs (AMD EPYC), summing to 43 min.", "Together these used 22 vCPU-hours.", "These runs were for 5 cuts of its faces together."]}}